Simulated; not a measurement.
{"formula": "LiLa5Si4ON10", "space_group": "P1", "property": "refractive index and optical absorption", "method": {"name": "r²SCAN by independent particles, moved to HSE06's gap, without excitons, local fields, phonons or spin–orbit coupling", "program": "dft", "known_error": "In our tests on 54 crystals with direct gaps over 1.2 eV, it missed the refractive index measured below the gap by 3% on average, while Abbe numbers were about a quarter too high, and absorption near the edge was often only half the measured."}, "notes": ["r²SCAN misplaces the f levels of La, so the transitions from or to them are unreliable.", "The onsets share the error of HSE06's gap. In our tests on 150 semiconductors to which it gave 1 to 4 eV, HSE06 missed the measured gap by 0.3 eV on average, and was up to about 1 eV too narrow in ionic ones.", "Coordinates of k are in the reciprocal axes of the conventional cell.", "The remaining notes are on the crystal's structure and ground state.", "The gap in r²SCAN is typically 20 to 30% too narrow, by our tests."], "structure": {"cell": {"a": 5.748, "b": 6.537, "c": 8.35, "alpha": 103.19, "beta": 107.42, "gamma": 94.63}, "sites": [["Li", "1a", -0.0368, 0.0009, -0.0231], ["La", "1a", 0.0023, 0.4881, 0.9977], ["La", "1a", 0.2199, 0.275, 0.3794], ["La", "1a", 0.4185, 0.1406, 0.8415], ["La", "1a", 0.5939, 0.8395, 0.1728], ["La", "1a", 0.7877, 0.7246, 0.6337], ["Si", "1a", 0.1281, 0.7864, 0.4167], ["Si", "1a", 0.3345, 0.6398, 0.7683], ["Si", "1a", 0.6804, 0.3527, 0.2504], ["Si", "1a", 0.8848, 0.2034, 0.6024], ["O", "1a", 0.2486, 0.8662, 0.281], ["N", "1a", -0.0033, 0.9939, 0.4965], ["N", "1a", 0.1473, 0.3966, 0.7079], ["N", "1a", 0.2082, 0.8168, 0.8945], ["N", "1a", 0.3344, 0.7055, 0.5751], ["N", "1a", 0.382, 0.3751, 0.1424], ["N", "1a", 0.6408, 0.6447, 0.8799], ["N", "1a", 0.6777, 0.2955, 0.4461], ["N", "1a", 0.791, 0.1266, 0.7582], ["N", "1a", 0.7939, 0.1624, 0.1266], ["N", "1a", 0.8871, 0.5848, 0.2961]], "relaxed_in": "r²SCAN", "starting_structure": "a calculated one from the Materials Project"}, "values": {"refractive_index_at_long_wavelengths": 2.35, "electronic_permittivity": 5.51, "refractive_index_at_589_nm": 2.44, "refractive_index_at_589_nm_by_polarisation": {"at 50° from b": 2.39, "at 39° from c": 2.43, "at 28° from a": 2.5}, "birefringence_at_long_wavelengths": 0.088, "birefringence_at_589_nm": 0.106, "abbe_number": 19, "onset_of_direct_absorption_at_1_per_μm_eV": 3.58, "onset_above_band_gap_eV": 0.17, "onset_of_direct_absorption_at_10_per_μm_eV": 4.03, "direct_absorption_at_589_nm_per_μm": 0, "efficiency_of_an_ideal_solar_cell_0.5_μm_thick_by_direct_absorption_percent": 1.0}, "ground_state": {"method": "r²SCAN", "program": "dft", "energy_above_hull_meV_per_atom": 0, "magnetic_order": "none"}, "notes_on_the_results": {"notes": ["Every transition is moved up by 0.68 eV, which makes the least direct gap 3.48 eV, as in HSE06. The band gap in HSE06 is 3.42 eV, and without phonons nothing is absorbed between the two.", "The transition across r²SCAN's least direct gap, at a point near k = (−0.38, 0.27, 0.4), is weak: its Kane energy 2|p|²/m is 0.10 eV, as a mean over polarisations. The first transition at that point whose mean Kane energy is 1 eV or more lies 2.48 eV higher.", "Some polarisation reaches 1 per μm at 3.51 eV, and at 3.74 eV all of them do, a spread of 0.22 eV. The first polarisation lies at 52° from c and the last at 35° from c, 82° apart.", "Up to 10 eV, the mean ε₂, smoothed by 0.1 eV, has peaks of 6.7 at 5.7 eV and 6.6 at 7.9 eV."]}, "run_times": {"this_property": ["HSE06 single point with band energies (21 atoms, 45 k-points, bands at 11 k-points): 52 s on 16 vCPUs (AMD EPYC).", "r²SCAN single point with independent-particle optics (21 atoms, 72 k-points, 36-point k-mesh for the optics, 188 bands, k·p interpolation between the k-points): 1.9 min on 4 vCPUs (AMD EPYC 9R45).", "r²SCAN single point with independent-particle optics (21 atoms, 72 k-points, 1 k-point for the optics, 93 empty bands): 26 s on 16 vCPUs (AMD EPYC).", "Together these used 28 vCPU-minutes."]}}